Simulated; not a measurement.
{"material": "amorphous SiO₂/largely crystalline HfO₂ with an oxide layer of 75% Lu and 25% Ge", "family": "dipole layers between amorphous silica and largely crystalline hafnia", "design": {"dopant": "Ge", "codopant": "Lu", "share": 75}, "added_cations_1e14_per_cm2": {"Ge": 1.81, "Lu": 5.44}, "method": "Learned potentials made this structure. NEP89 quenched the two films, and PET-MAD relaxed them, and then, with every mass set to 25 u, melted the middle of the stack at 5000 K, held it at 3200 K for 4.5 ps, cooled it to 1400 K in 9 ps and then to 100 K, and relaxed it. r²SCAN at 500 eV (PAW, Γ point, dipole correction) then relaxed it for up to 12 steps, towards 0.12 eV/Å. Atoms tagged 0 stayed where the potentials put them, and those tagged 2 moved as one body. The undoped stacks' and crystalline oxides' values were calculated beforehand in the DFT code, with the same PAW files. A threshold shift is the vacuum step of a blank, which is the same stack with a layer of HfO₂, less this stack's.", "check_against_measurements": "This method missed its check: for six elements, differences between mean shifts were 0.32 V off, where 0.25 was allowed and predicting no change gives 0.44. That supports a large change's direction, and not its size. The other quantities are unchecked. No measured shift was compared for Ge. No measured shift was compared for Lu.", "limits": "There is no silicon channel, gate metal or fixed charge, and the layer was put at the interface by hand. The potentials have no explicit long-range electrostatics. PET-MAD's energies favour large dipoles more than r²SCAN's do, so it probably exaggerates differences between layers. The slab's free faces can set its gap. The melt's height is fixed by an assumed volume for each oxide, which the added thickness mostly repeats.", "note": "This is one small glass. Its step scatters from glass to glass by 0.6 to 1.2 V, depending on the layer, so only the mean of many is a prediction. A state's shares are as the DFT code divides it among the atoms, and another division would give other shares.", "zero_of_the_shifts": "The blank only adds HfO₂ to HfO₂, which should shift nothing, yet its vacuum step lies 0.26 ± 0.05 V from that of the stack with no layer, for an unknown cause. So the zero of these shifts is unsure by about that much, and those from the blank were mostly more negative than the measured ones. This layer's mean shift is negative from the blank and positive from the stack with no layer, so the calculation doesn't show which way it moves a threshold.", "threshold_shift_of_all_cells_V": {"mean": -0.256, "standard_error": 0.082, "cells": 127, "mean_from_the_stack_with_no_layer": 0.015}, "r2SCAN": {"vacuum_step_hafnia_less_silica_eV": 0.062, "slab_gap_eV": 3.605, "highest_filled_state_shares": {"O": 0.96, "Si": 0.0, "Hf": 0.04, "Lu": 0.0, "Ge": 0.0}, "lowest_empty_state_shares": {"O": 0.57, "Si": 0.06, "Hf": 0.17, "Lu": 0.05, "Ge": 0.15}, "threshold_shift_V": -0.829, "largest_force_left_eV_per_angstrom": 0.112, "dopants": {"Ge": {"effective_coordination_number": 4.65, "oxygen_bond_angstrom": 1.836, "share_of_its_oxygens_on_Si": 0.0, "share_of_its_oxygens_on_Hf": 0.89}, "Lu": {"effective_coordination_number": 5.65, "oxygen_bond_angstrom": 2.21, "share_of_its_oxygens_on_Si": 0.3, "share_of_its_oxygens_on_Hf": 0.73}}, "Si_O_Si_bridges": 43, "oxygens_on_one_Si": 10, "O_O_bonds": 0}, "structure_from_the_learned_potentials": {"cell_angstrom": [10.5, 10.5, 29.0], "elements": "O Si Si O O Si Si O O Si O O O O O O Si Si O O O O O Si O O O O O Si O O Si Si Si O O O O O Si O Si O O Si O Si O O O O O O Si Si Si O Si O Si O O O O O Si Si Si O O O O O Hf O O O O O Hf O Hf O Hf O O O O Hf O O O O O Hf O Hf Hf O Hf O O Hf Hf O O O O Hf O O Hf O O Hf Hf O Hf Hf O Hf Hf O O O Hf O O O O Hf O Hf O O Hf Hf O O O O O O Lu O O Lu Lu O Ge O O O Ge Lu O O O O O Lu Lu O O", "tags": "100010010110110111110011000011111010011100101100100110011100101100100111222212212121221211222221122221211212112212211212111111212112211222111111111111111111111111111", "positions_angstrom": [[0.754, 4.192, 12.581], [0.858, 0.258, 6.573], [0.683, 7.931, 6.226], [0.767, 7.976, 7.856], [9.988, 8.279, 15.523], [5.648, 7.048, 6.48], [1.409, 3.101, 6.638], [10.312, 4.322, 17.314], [6.904, 7.275, 5.428], [1.813, 3.009, 12.473], [10.055, 9.551, 12.863], [8.52, 2.298, 8.101], [1.402, 1.785, 13.439], [5.534, 0.103, 11.586], [2.857, 6.079, 7.945], [9.613, 4.529, 14.649], [1.597, 7.586, 11.121], [5.338, 1.601, 10.77], [10.446, 7.62, 11.209], [2.031, 8.7, 9.995], [10.346, 3.455, 6.38], [1.143, 9.414, 5.692], [3.235, 3.511, 13.098], [9.665, 9.05, 11.337], [4.306, 6.373, 5.824], [8.108, 4.556, 6.879], [7.948, 8.412, 7.512], [8.141, 2.042, 5.628], [2.747, 10.078, 14.12], [7.773, 2.717, 9.495], [9.064, 5.55, 12.148], [2.023, 6.151, 10.506], [5.312, 6.526, 11.522], [8.178, 8.204, 5.892], [6.476, 9.321, 11.047], [1.36, 10.481, 8.096], [1.685, 6.778, 5.698], [1.855, 2.561, 10.905], [6.276, 9.314, 9.478], [2.2, 8.064, 12.518], [8.206, 0.493, 6.181], [6.148, 6.028, 7.628], [10.182, 5.186, 13.256], [6.993, 0.261, 7.276], [0.479, 6.503, 13.808], [4.77, 2.918, 13.464], [1.627, 2.932, 8.226], [8.802, 3.104, 6.704], [10.133, 9.708, 9.9], [5.395, 8.51, 7.209], [6.852, 3.969, 9.13], [8.041, 9.25, 11.402], [4.569, 6.556, 10.053], [9.749, 0.4, 6.696], [2.838, 5.842, 6.351], [2.715, 2.801, 9.546], [8.132, 5.112, 10.894], [6.654, 5.609, 11.395], [6.639, 9.308, 7.945], [1.596, 1.596, 6.005], [1.889, 0.868, 14.684], [2.412, 4.269, 6.066], [5.746, 8.13, 11.859], [6.765, 1.554, 9.978], [9.667, 7.594, 5.702], [8.064, 9.692, 5.187], [3.248, 5.79, 9.495], [0.899, 9.18, 8.947], [7.376, 5.182, 8.197], [8.34, 5.844, 9.392], [8.548, 3.485, 10.726], [3.505, 4.201, 9.592], [4.573, 6.534, 22.002], [4.243, 8.284, 23.813], [3.094, 10.034, 23.387], [7.051, 4.784, 23.767], [4.733, 9.387, 15.957], [9.496, 8.287, 23.81], [7.094, 10.038, 21.807], [2.568, 1.648, 15.928], [0.43, 1.284, 22.28], [7.912, 4.63, 19.49], [5.687, 4.783, 22.288], [8.751, 6.322, 16.82], [3.097, 3.034, 23.384], [1.799, 4.79, 23.763], [5.272, 4.093, 14.436], [7.1, 6.528, 21.805], [2.632, 4.351, 19.071], [9.232, 8.332, 17.597], [4.57, 3.034, 21.994], [4.569, 10.037, 22.002], [9.821, 6.538, 21.997], [1.798, 1.284, 23.753], [9.495, 4.79, 23.813], [1.711, 10.069, 19.45], [3.425, 6.975, 18.23], [8.35, 6.534, 23.39], [5.685, 1.286, 22.292], [9.493, 1.28, 23.808], [8.348, 3.035, 23.395], [1.262, 8.25, 20.161], [1.845, 3.038, 21.801], [3.87, 3.047, 19.866], [9.038, 3.076, 16.078], [7.1, 3.035, 21.809], [0.327, 1.062, 19.997], [9.821, 3.038, 22.005], [6.952, 9.744, 14.626], [9.075, 10.264, 14.694], [9.814, 10.034, 21.992], [7.054, 8.284, 23.759], [9.574, 0.902, 18.446], [1.845, 10.031, 21.8], [1.849, 6.534, 21.8], [6.596, 3.587, 18.369], [9.54, 5.478, 18.826], [4.239, 1.289, 23.813], [6.531, 10.153, 19.722], [3.097, 6.533, 23.388], [8.364, 9.912, 19.148], [1.168, 8.549, 14.193], [1.952, 6.443, 19.502], [8.107, 2.26, 17.985], [0.438, 5.12, 20.142], [5.604, 1.38, 20.174], [0.436, 4.788, 22.286], [0.014, 1.905, 16.966], [1.802, 8.286, 23.757], [2.093, 4.727, 15.84], [5.977, 5.554, 17.899], [8.348, 10.034, 23.389], [7.051, 1.288, 23.768], [6.743, 6.054, 16.26], [8.609, 7.248, 19.234], [4.241, 4.78, 23.808], [0.434, 8.288, 22.282], [5.683, 8.286, 22.288], [4.859, 6.81, 15.794], [2.857, 1.374, 19.062], [8.468, 10.136, 16.651], [0.247, 9.728, 18.091], [7.039, 8.041, 17.062], [0.536, 6.855, 18.039], [6.627, 6.498, 19.689], [4.019, 1.728, 9.783], [5.746, 8.395, 20.132], [0.372, 6.04, 15.98], [4.032, 0.821, 17.305], [8.754, 1.662, 14.708], [6.606, 9.602, 16.399], [0.589, 10.472, 15.077], [4.748, 2.816, 18.014], [5.391, 4.485, 20.128], [3.639, 8.01, 16.812], [4.854, 9.913, 13.757], [4.336, 6.176, 12.697], [2.339, 7.639, 15.595], [3.043, 9.492, 17.882], [6.039, 0.111, 17.746], [4.789, 1.436, 14.111], [3.65, 5.493, 14.537], [1.75, 3.281, 17.297], [7.275, 4.054, 16.414], [5.381, 2.712, 11.933]]}, "structure_after_r2SCAN": {"cell_angstrom": [10.5, 10.5, 29.0], "elements": "O Si Si O O Si Si O O Si O O O O O O Si Si O O O O O Si O O O O O Si O O Si Si Si O O O O O Si O Si O O Si O Si O O O O O O Si Si Si O Si O Si O O O O O Si Si Si O O O O O Hf O O O O O Hf O Hf O Hf O O O O Hf O O O O O Hf O Hf Hf O Hf O O Hf Hf O O O O Hf O O Hf O O Hf Hf O Hf Hf O Hf Hf O O O Hf O O O O Hf O Hf O O Hf Hf O O O O O O Lu O O Lu Lu O Ge O O O Ge Lu O O O O O Lu Lu O O", "tags": "100010010110110111110011000011111010011100101100100110011100101100100111222212212121221211222221122221211212112212211212111111212112211222111111111111111111111111111", "positions_angstrom": [[0.59, 3.894, 12.248], [0.858, 0.258, 6.573], [0.683, 7.931, 6.226], [0.767, 7.976, 7.856], [9.78, 7.88, 15.245], [5.648, 7.048, 6.48], [1.409, 3.101, 6.638], [10.075, 3.937, 17.067], [6.904, 7.275, 5.428], [1.68, 2.735, 12.347], [9.98, 9.311, 12.71], [8.52, 2.298, 8.101], [1.171, 1.536, 13.288], [5.499, 0.045, 11.525], [2.857, 6.079, 7.945], [9.514, 4.174, 14.388], [1.524, 7.464, 11.02], [5.326, 1.541, 10.726], [10.374, 7.482, 10.982], [2.005, 8.663, 9.997], [10.346, 3.455, 6.38], [1.143, 9.414, 5.692], [3.052, 3.3, 13.035], [9.587, 8.893, 11.192], [4.306, 6.373, 5.824], [8.108, 4.556, 6.879], [7.948, 8.412, 7.512], [8.141, 2.042, 5.628], [2.527, 9.855, 13.953], [7.764, 2.701, 9.49], [9.022, 5.524, 12.09], [1.969, 6.042, 10.41], [5.244, 6.431, 11.461], [8.178, 8.204, 5.892], [6.389, 9.23, 11.01], [1.36, 10.481, 8.096], [1.685, 6.778, 5.698], [1.896, 2.261, 10.806], [6.192, 9.308, 9.446], [2.105, 7.838, 12.443], [8.206, 0.493, 6.181], [6.148, 6.028, 7.628], [10.142, 4.899, 13.072], [6.993, 0.261, 7.276], [0.576, 6.11, 13.637], [4.62, 2.797, 13.421], [1.627, 2.932, 8.226], [8.802, 3.104, 6.704], [10.082, 9.671, 9.831], [5.395, 8.51, 7.209], [6.852, 3.969, 9.13], [7.96, 9.062, 11.287], [4.556, 6.469, 9.974], [9.749, 0.4, 6.696], [2.838, 5.842, 6.351], [2.74, 2.688, 9.495], [8.098, 5.085, 10.851], [6.63, 5.588, 11.356], [6.639, 9.308, 7.945], [1.596, 1.596, 6.005], [1.623, 0.591, 14.531], [2.412, 4.269, 6.066], [5.603, 8.056, 11.791], [6.776, 1.534, 9.98], [9.667, 7.594, 5.702], [8.064, 9.692, 5.187], [3.231, 5.693, 9.467], [0.899, 9.18, 8.947], [7.376, 5.182, 8.197], [8.337, 5.845, 9.369], [8.541, 3.464, 10.705], [3.492, 4.107, 9.588], [4.315, 6.118, 21.685], [3.985, 7.868, 23.496], [2.837, 9.618, 23.07], [6.794, 4.368, 23.449], [4.522, 9.072, 15.687], [9.238, 7.871, 23.493], [6.837, 9.622, 21.49], [2.353, 1.353, 15.737], [0.173, 0.868, 21.963], [7.637, 4.194, 19.195], [5.43, 4.368, 21.971], [8.476, 5.89, 16.507], [2.84, 2.618, 23.067], [1.542, 4.374, 23.446], [5.07, 4.036, 14.346], [6.843, 6.112, 21.488], [2.399, 3.982, 18.842], [8.967, 7.921, 17.324], [4.313, 2.618, 21.677], [4.311, 9.621, 21.685], [9.564, 6.122, 21.68], [1.54, 0.868, 23.436], [9.238, 4.374, 23.496], [1.455, 9.671, 19.17], [3.204, 6.599, 18.068], [8.093, 6.119, 23.073], [5.428, 0.87, 21.974], [9.236, 0.864, 23.491], [8.091, 2.619, 23.078], [0.975, 7.858, 19.869], [1.587, 2.622, 21.483], [3.624, 2.649, 19.595], [8.854, 2.713, 15.822], [6.843, 2.619, 21.492], [0.064, 0.65, 19.7], [9.563, 2.622, 21.688], [6.736, 9.468, 14.34], [8.848, 9.95, 14.443], [9.557, 9.618, 21.675], [6.796, 7.868, 23.442], [9.34, 0.484, 18.131], [1.587, 9.616, 21.482], [1.592, 6.118, 21.483], [6.366, 3.157, 18.04], [9.236, 5.078, 18.548], [3.982, 0.873, 23.495], [6.3, 9.736, 19.429], [2.84, 6.117, 23.071], [8.129, 9.489, 18.851], [1.0, 8.271, 14.089], [1.669, 6.04, 19.253], [7.889, 1.847, 17.664], [0.156, 4.703, 19.839], [5.346, 0.958, 19.857], [0.178, 4.372, 21.968], [-0.196, 1.524, 16.697], [1.544, 7.87, 23.44], [1.878, 4.392, 15.676], [5.749, 5.11, 17.553], [8.091, 9.618, 23.072], [6.794, 0.873, 23.45], [6.465, 5.591, 15.893], [8.274, 6.828, 18.911], [3.984, 4.364, 23.49], [0.177, 7.872, 21.965], [5.426, 7.87, 21.971], [4.582, 6.499, 15.641], [2.589, 1.008, 18.778], [8.258, 9.756, 16.374], [0.02, 9.322, 17.79], [6.821, 7.635, 16.665], [0.242, 6.48, 17.794], [6.282, 6.067, 19.369], [4.075, 1.649, 9.655], [5.481, 7.996, 19.805], [0.133, 5.681, 15.775], [3.827, 0.464, 17.058], [8.585, 1.336, 14.399], [6.38, 9.226, 16.104], [0.362, 10.152, 14.938], [4.5, 2.431, 17.729], [5.136, 4.096, 19.828], [3.451, 7.646, 16.657], [4.631, 9.76, 13.581], [4.25, 5.997, 12.574], [2.141, 7.307, 15.445], [2.861, 9.114, 17.656], [5.849, -0.26, 17.458], [4.653, 1.3, 14.023], [3.266, 5.364, 14.348], [1.519, 2.92, 17.106], [7.066, 3.611, 16.096], [5.27, 2.646, 11.891]]}, "run_times": ["melt and quench of 2 cells with the learned potential PET-MAD, 64 runs (165 atoms): 2,014 to 6,081 s each on 4 vCPUs (AMD EPYC, Intel Xeon).", "r²SCAN relaxation, 128 runs (165 atoms): 111 to 1,196 s each on 16 vCPUs (AMD EPYC, Intel Xeon).", "HSE06 single point, 4 runs (165 atoms): 721 to 975 s each on 16 vCPUs (AMD EPYC, Intel Xeon)."]}